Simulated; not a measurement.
{"formula": "Y3Zn2Ga9", "space_group": "Immm", "property": "electric field gradients and quadrupole couplings", "method": {"name": "r²SCAN", "program": "dft", "known_error": "In our tests on 74 crystals, 83 quadrupole couplings of various elements lay typically 10% from the measured ones, and within 25% four times in five, though small ones can be far off."}, "notes": ["The gradients are for atoms at rest. Vzz is the tensor's principal value of largest size. A coupling is the size of eQVzz/h, for the isotope's tabulated quadrupole moment Q (Stone, IAEA, INDC(NDS)-0833, 2021). A site's number counts its element's sites in the structure's order."], "caution": "Some of these results are doubtful; see the notes after them.", "values": {"sites": {"Y1": {"Vzz_1e21_V_per_m2": 1.73, "asymmetry": 0.05}, "Y2": {"Vzz_1e21_V_per_m2": 2.52, "asymmetry": 0.58}, "Zn": {"Vzz_1e21_V_per_m2": -1.52, "asymmetry": 0.76, "isotope": "67Zn", "quadrupole_coupling_size_MHz": 4.5, "highest_NQR_line_MHz": 1.24}, "Ga1": {"Vzz_1e21_V_per_m2": 7.07, "asymmetry": 0.25, "Vzz_axis": "along b", "isotope": "69Ga", "quadrupole_coupling_size_MHz": 29.2, "highest_NQR_line_MHz": 14.8}, "Ga2": {"Vzz_1e21_V_per_m2": 4.45, "asymmetry": 0.57, "Vzz_axis": "at 74° to its shortest bond (to Ga)", "isotope": "69Ga", "quadrupole_coupling_size_MHz": 18.4, "highest_NQR_line_MHz": 9.69}, "Ga3": {"Vzz_1e21_V_per_m2": 2.33, "asymmetry": 0.11, "Vzz_axis": "along b (towards a neighbouring Ga)", "isotope": "69Ga", "quadrupole_coupling_size_MHz": 9.64, "highest_NQR_line_MHz": 4.83}}}, "structure": {"cell": {"a": 4.17, "b": 9.971, "c": 12.382}, "sites": [["Y", "2a", 0, 0, 0], ["Y", "4i", 0, 0, 0.3212], ["Zn", "4h", 0, 0.217, 0.5], ["Ga", "2d", 0.5, 0, 0.5], ["Ga", "8l", 0, 0.2745, 0.14], ["Ga", "8l", 0, 0.3743, 0.3373]], "relaxed_in": "r²SCAN", "starting_structure": "a calculated one from the Alexandria database"}, "ground_state": {"method": "r²SCAN", "program": "dft", "energy_above_hull_meV_per_atom": 26, "magnetic_order": "none"}, "notes_on_the_results": {"notes": ["By Löwdin's projections, Ga1's p orbital along the axis of Vzz holds 0.65 electrons, and the two across it 0.82 each on average; Ga2's p orbital along the axis of Vzz holds 0.71 electrons, and the two across it 0.80 each on average; Ga3's p orbital along the axis of Vzz holds 0.75 electrons, and the two across it 0.82 each on average. These counts move charge from anions to cations, so they compare only between sites with like neighbours, and to about 0.03 electron. In our tests an imbalance of under 0.2 electron followed the gradient poorly.", "At Y1, Y2 and Zn, a coarser mesh of k-points may change the gradient by up to a quarter, or by 0.04 × 10²¹ V/m² where it is small."]}, "run_times": {"this_property": ["r²SCAN single point with electric field gradients, 2 runs (14 atoms): 16 s (375 k-points) and 20 s (768 k-points) on 16 vCPUs (AMD EPYC).", "r²SCAN single point (14 atoms, 375 k-points): 17 s on 16 vCPUs (AMD EPYC).", "Together these used 14 vCPU-minutes."]}}